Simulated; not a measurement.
{"formula": "PtRhF6", "space_group": "P-1", "property": "electronic permittivity and Born charges", "method": {"name": "HSE06 perturbation theory, with the ions held, on the structure from r²SCAN, in its magnetic order", "program": "dft", "known_error": "In our tests of HSE06 on 15 magnetic insulators, beside four in which it gave no value or didn't finish, the electronic permittivity was typically 6% from the measured one, and no crystal's mean error was much over 10%, except in two compounds of Eu, whose values were 20 and 51% too high, but no tested crystal had a moment on a 4d or 5d metal."}, "notes": ["The indices and the reflectance, at normal incidence, hold well below the gap and above the vibrations, and the polarisability is by Clausius and Mossotti's relation. A single permittivity is a mean over directions, and the single index and the reflectance follow from the mean electronic permittivity. The principal indices are listed lowest first, and the birefringence is their spread.", "Tensors have x along a and y in the plane of a and b, and a Born tensor is that of the atom at its site's listed position, with a row for each direction of the field. An element's sites are numbered in the structure's order.", "The structure's stability wasn't tested in HSE06.", "The values leave out spin–orbit coupling.", "The remaining notes are on the crystal's structure and ground state.", "The magnetic orders were compared without spin–orbit coupling, which is strong on Pt, and can change which is lowest.", "r²SCAN can choose the wrong magnetic order, or give one to a crystal that really has none."], "caution": "Some of these results are doubtful; see the notes after them.", "structure": {"cell": {"a": 4.894, "b": 4.965, "c": 5.338, "alpha": 65.05, "beta": 89.81, "gamma": 60.94}, "sites": [["Pt", "1a", 0, 0, 0], ["Rh", "1f", 0.5, 0, 0.5], ["F", "2i", 0.0896, 0.165, 0.2525], ["F", "2i", 0.2473, 0.1705, 0.7502], ["F", "2i", 0.4338, 0.4654, 0.2641]], "relaxed_in": "r²SCAN", "starting_structure": "a calculated one from the Alexandria database"}, "values": {"electronic_permittivity": 3.86, "refractive_index": 1.96, "principal_refractive_indices": [1.907, 1.92, 2.064], "birefringence": 0.156, "reflectance_below_the_gap": 0.106, "electronic_polarisability_Å3_per_formula_unit": 11.6, "electronic_permittivity_tensor": [[3.64, 0.01, -0.01], [0.01, 3.84, -0.26], [-0.01, -0.26, 4.1]], "born_charges_e": [{"site": "Pt", "mean": 3.34, "tensor": [[3.2, 0.68, -0.04], [-0.23, 3.18, -0.09], [-0.25, -0.06, 3.64]]}, {"site": "Rh", "mean": 3.06, "tensor": [[2.89, -0.74, -0.03], [1.08, 2.91, -0.15], [-0.23, -0.16, 3.37]]}, {"site": "F1", "mean": -1.01, "tensor": [[-1.26, -0.44, -0.92], [-0.5, -0.62, -0.51], [-0.94, -0.45, -1.15]]}, {"site": "F2", "mean": -1.0, "tensor": [[-1.25, 0.52, 0.92], [0.44, -0.62, -0.43], [0.89, -0.49, -1.14]]}, {"site": "F3", "mean": -1.19, "tensor": [[-0.54, -0.04, 0.03], [-0.37, -1.81, 1.06], [0.3, 1.05, -1.21]]}]}, "ground_state": {"method": "r²SCAN", "program": "dft", "energy_above_hull_meV_per_atom": 36, "magnetic_order": "antiferromagnetic", "kind_of_order_is_decided_in_this_method": false}, "notes_on_the_results": {"notes": ["Where the gap without exact exchange is narrow or closed, as it is here, HSE06's electronic permittivity can be far off.", "The remaining notes are on the crystal's structure and ground state.", "The crystal's relaxation began in space group R-3 with 8 atoms in the primitive cell, and didn't keep that symmetry.", "The magnetic order is undecided, since the states that were compared may fill their orbitals differently.", "Against the structure on which the magnetic orders were first compared, the lowest one's relaxation strains the crystal by up to 3.7% and shifts atoms by up to 0.12 Å.", "Without a U, the gap in r²SCAN of a compound with moments on an open d shell can be several times too narrow."]}, "run_times": {"this_property": ["HSE06 single point (32 atoms, 24 k-points, spin-polarised): 89 s on 16 vCPUs (AMD EPYC).", "HSE06 DFPT permittivity and Born charges with their ground state (32 atoms, 24 k-points, further k-points of its own for the field's response, spin-polarised): 53 min on 32 vCPUs (Intel Xeon).", "Together these used 29 vCPU-hours."]}}